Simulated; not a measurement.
{"material": "amorphous Zr₅₂Y₄₈ oxide", "nominal_atomic_percent": {"O": 63.77, "Y": 17.39, "Zr": 18.84}, "how_its_cells_were_made": "The learned potential PET-MAD-S 1.6 cooled 6 melts of about 102 atoms (starting temperature 4000 to 4400 K) at 93 to 290 K/ps, with its pressure corrected to DFT's, to 45% of their starting temperature, and then to 300 K in a few ps. VASP, in r²SCAN+rVV10 without spin, then relaxed each glass's atoms and volume at 0 K. Springs kept the hot anions from pairing. So fast a quench leaves more disorder than a real glass has, and the composition may really crystallise or unmix.", "remarks": ["Some of these results are doubtful; see the notes after them."], "cell": "Number 3 of 5. One cell's values scatter about the glass's.", "atoms_in_the_cell": {"O": 65, "Y": 18, "Zr": 19}, "structure": {"method": "A learned potential's quench, last relaxed in r²SCAN+rVV10 by our DFT code.", "cubic_cell_side_angstrom": 11.212, "positions_angstrom": {"O": [[4.33, 4.81, 8.07], [9.58, 4.33, 3.45], [5.61, 10.53, 3.71], [7.37, 0.42, 7.47], [0.53, 10.35, 2.36], [1.14, 2.43, 0.5], [8.95, 10.3, 2.68], [1.46, 5.13, 1.39], [2.44, 7.5, 5.19], [7.88, 1.42, 5.14], [4.89, 9.82, 6.19], [2.23, 3.01, 9.28], [5.86, 5.94, 5.94], [6.78, 1.9, 1.99], [9.81, 7.85, 10.4], [10.34, 8.95, 7.91], [0.87, 0.15, 8.57], [4.35, 1.41, 4.04], [8.25, 6.43, 4.37], [1.51, 11.02, 10.95], [3.92, 5.54, 3.69], [5.71, 7.72, 10.59], [9.67, 1.66, 2.69], [10.03, 0.77, 7.02], [7.63, 9.45, 5.11], [5.66, 7.89, 3.93], [10.79, 7.14, 2.3], [8.08, 7.84, 1.75], [3.99, 10.77, 1.16], [0.87, 8.39, 0.29], [4.16, 0.8, 7.64], [3.37, 3.61, 5.63], [5.37, 10.42, 9.28], [2.13, 10.14, 6.1], [2.73, 8.44, 2.61], [7.91, 2.94, 8.6], [1.7, 2.25, 6.94], [0.43, 1.48, 4.74], [4.87, 4.99, 11.11], [7.77, 8.34, 7.79], [1.91, 5.52, 9.9], [6.58, 10.3, 1.34], [10.47, 5.37, 9.31], [5.73, 2.56, 7.09], [8.07, 4.06, 5.96], [3.39, 8.84, 10.63], [10.06, 10.85, 10.95], [0.43, 5.39, 4.64], [10.67, 2.76, 9.03], [4.81, 2.61, 9.68], [7.81, 5.73, 9.17], [1.79, 8.33, 8.28], [10.53, 3.57, 6.41], [5.87, 3.79, 4.01], [1.83, 3.38, 3.4], [10.74, 10.07, 5.34], [7.06, 5.4, 2.18], [10.13, 6.64, 6.8], [7.44, 3.97, 11.15], [6.73, 1.21, 10.71], [1.66, 5.02, 6.92], [4.24, 2.67, 1.58], [9.74, 5.04, 0.74], [9.72, 2.34, 0.11], [4.41, 7.61, 7.69]], "Y": [[3.82, 6.75, 9.6], [8.44, 0.72, 0.93], [8.89, 10.1, 6.77], [6.22, 8.11, 6.35], [3.57, 5.89, 6.24], [3.58, 9.24, 4.46], [3.53, 9.79, 7.94], [2.77, 3.85, 0.05], [1.77, 6.47, 3.16], [7.87, 2.93, 3.64], [0.69, 8.2, 6.43], [6.51, 4.55, 7.6], [0.4, 9.45, 9.59], [5.76, 0.61, 5.7], [6.87, 6.11, 0.07], [11.05, 3.36, 1.94], [10.05, 9.0, 1.21], [0.23, 6.3, 11.19]], "Zr": [[9.21, 7.21, 8.58], [3.88, 3.38, 3.63], [7.16, 9.24, 3.17], [9.04, 6.11, 2.48], [6.03, 1.12, 8.81], [2.18, 9.71, 1.07], [5.17, 0.67, 2.3], [5.8, 3.0, 0.19], [9.16, 3.86, 10.05], [3.63, 2.8, 7.73], [0.8, 0.44, 6.59], [8.73, 2.23, 6.86], [0.2, 1.27, 10.37], [5.25, 9.59, 11.04], [10.59, 0.05, 3.65], [0.8, 4.24, 8.49], [6.01, 5.83, 3.88], [9.71, 5.25, 5.44], [1.18, 3.48, 5.33]]}}, "density": {"method": "The volume that VASP's r²SCAN+rVV10 gave after the learned potential's quench.", "known_error": "It was 4% from the measured density (root mean square) in 45 oxide glasses and dense films.", "g_per_cm3": 5.15}, "thermal_conductivity": {"method": "Calculated by the harmonic theory of Allen and Feldman, in r²SCAN+rVV10 without spin, by our plane-wave PAW DFT code. That relaxed the cell's atoms again at its volume, to 0.003 eV/Å, and found its force constants by perturbation theory, at 500 eV and Γ. They were interpolated to 4×4×4 wavevectors, with the long-ranged forces of the Born charges. A mode's diffusivity sums its couplings to the others by the heat flux, and we gave that sum's delta function a Gaussian's standard deviation of 1 meV, which is four spacings of the lower half of the modes. The modes have Bose–Einstein statistics, and the structure is frozen at every temperature. Anharmonicity, the long free paths of sound waves, any electrons' heat and a film's interfaces are left out.", "known_error": "It usually reads low, and it failed its check on films. For about 55 bulk oxide glasses at room temperature, it gave a median 0.8 of the measured value, and 0.65 to 1.1 for eight in ten. About a quarter of those were measured as diffusivities, which we multiplied by our own heat capacities. For 19 oxide and nitride films the median was 0.8 too, but that range was 0.5 to 1.6, and it predicted the changes between one laboratory's films no better than assuming none. In–Zn and In–Ga–Zn oxides read 0.45 to 0.75, and no oxide of Hf or Zr could be checked. Other temperatures are nearly unchecked, and the cold values can be much lower still, as Si₃N₄'s was at 100 K.", "at_300_k_w_per_m_k": 0.932, "along_x_y_and_z_at_300_k_w_per_m_k": [0.91, 0.938, 0.949], "by_temperature_w_per_m_k": {"100 K": 0.468, "150 K": 0.656, "200 K": 0.785, "250 K": 0.873, "300 K": 0.932, "400 K": 1.0, "500 K": 1.04, "600 K": 1.06}}, "dielectric_response": {"method": "Perturbation theory in r²SCAN+rVV10 by our DFT code, on a shifted 2×2×2 mesh, with the ions' part from the harmonic modes at Γ. One soft mode can dominate that part in a cell.", "known_error": "These weren't themselves checked against measurements. In 356 oxide cells both constants were a median 2% above those of a method in VASP, whose static constant erred by about 25% against measured oxides. That one was 1.6 to 1.8 times too high for five of nine films with much La or Zr, and only 0.4 to 0.6 of the four highest measured constants, those of Nb₂O₅, SrTa₂O₆, LaLuO₃ and a bismuth borate.", "electronic_dielectric_constant": 4.17, "static_dielectric_constant": 18.7, "mean_born_charges_e": {"O": -2.49, "Y": 3.82, "Zr": 4.91}}, "notes_on_the_results": {"remarks": ["2 of the 6 melts showed Bragg peaks at first, and ended amorphous only when cooled again, faster.", "1 of the 6 melts ended with crystallites or stacked layers, and is left out."]}, "run_times": ["r²SCAN+rVV10 relaxation, perturbation theory with a field and Allen–Feldman sums in our DFT code (102 atoms): 622 s on 16 vCPUs (AMD EPYC)."]}